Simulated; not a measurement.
{"formula": "Ba4MnGa2S6F4", "space_group": "Cmce", "property": "effective masses", "method": {"name": "r²SCAN without spin–orbit coupling or phonons, as the bare bands' conductivity masses, averaged over each edge's carriers at 300 K", "program": "The DFT code and BoltzTraP2 26.3.1", "known_error": "We have no test on magnets or on bands as narrow as its electrons' and holes', whose masses depend strongly on the functional, and whose real carriers often hop as small polarons."}, "notes": ["A carrier's mass is the harmonic mean over directions.", "The distance to the next band is the least at one k-point, among the states within 0.1 eV of the edge.", "The masses are averaged over magnetic domains.", "The moments are held in their order, which a real crystal may have lost at 300 K. Another order, even of nearly the same energy, can halve or double a heavy mass.", "Values are capped at 50 mₑ. A heavier mass is only rough, and the interpolation's noise can make it far too light.", "The remaining notes are on the crystal's structure and ground state.", "r²SCAN can choose the wrong magnetic order, or give one to a crystal that really has none."], "caution": "The crystal's structure or ground state is in some doubt; see the notes after the results.", "values": {"electron_mass_mₑ": 5.3, "electron_masses_by_direction_mₑ": {"along c": 2.0, "along b": 14, "along a": "over 50"}, "electron_density_of_states_mass_mₑ": 5.6, "effective_density_of_conduction_states_at_300_K_per_cm3": 3.3e+20, "distance_to_the_next_conduction_band_of_its_spin_eV": 0.0, "hole_mass_mₑ": "over 50", "hole_masses_by_direction_mₑ": {"along a": "over 50", "along c": "over 50", "along b": "over 50"}, "hole_density_of_states_mass_mₑ": 13, "effective_density_of_valence_states_at_300_K_per_cm3": 1.2e+21, "distance_to_the_next_valence_band_of_its_spin_eV": 0.0}, "structure": {"cell": {"a": 18.794, "b": 6.157, "c": 12.826}, "sites": [["Ba", "16g", 0.1724, 0.2341, 0.3744], ["Mn", "4a", 0, 0, 0], ["Ga", "8f", 0, 0.1438, 0.6737], ["S", "8f", 0, 0.2305, 0.3431], ["S", "16g", 0.1, 0.2235, 0.1029], ["F", "8d", 0.2475, 0, 0], ["F", "8e", 0.25, 0.4827, 0.25]], "relaxed_in": "r²SCAN", "starting_structure": "a measured one from the Crystallography Open Database"}, "ground_state": {"method": "r²SCAN", "program": "dft", "energy_above_hull_meV_per_atom": 0, "magnetic_order": "antiferromagnetic"}, "notes_on_the_results": {"notes": ["Electrons: 2.05 mₑ along c, 13.6 along b and 480 along a, with a harmonic mean of 5.33. Their density-of-states mass, with all bands and valleys, is 5.57 mₑ. At the edge's own wavevector, the next band of its spin lies 0.16 eV higher. Among the states within 0.1 eV of the edge, that vertical distance falls to zero.", "Holes: 76 mₑ along a, 110 along c and 140 along b, with a harmonic mean of 100. Their density-of-states mass, with all bands and valleys, is 12.9 mₑ. At the edge's own wavevector, the next band of its spin lies 0.02 eV lower. Among the states within 0.1 eV of the edge, that vertical distance falls to zero.", "The magnetic cell is twice as large as the crystal's primitive cell. That folds the bands, so the next band can be the same one, brought from another wavevector.", "The remaining notes are on the crystal's structure and ground state.", "Without a U, the gap in r²SCAN of a compound with moments on an open d shell can be several times too narrow."]}, "run_times": {"this_property": ["r²SCAN single point with band energies, 7 runs (68 atoms, 24 k-points, spin-polarised): from 2.2 min (bands at 17 k-points) to 19 min (bands at 160 k-points) on 16 vCPUs (AMD EPYC), summing to 95 min.", "BoltzTraP2, band interpolation and Boltzmann transport (68 atoms, 22 bands, 310 irreducible k-points): 4 s on 4 vCPUs (AMD EPYC).", "Together these used 25 vCPU-hours."]}}